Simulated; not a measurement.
{"material": "amorphous Ni₅₆Ir₂₈P₁₆", "nominal_atomic_percent": {"Ir": 28.0, "Ni": 56.0, "P": 16.0}, "how_its_cells_were_made": "The learned potential PET-MAD-S 1.6 cooled 6 melts of about 100 atoms (starting temperature 1800 to 2000 K) at 20 to 22 K/ps, with its pressure corrected to DFT's, to 45% of their starting temperature, and then to 300 K in a few ps. VASP, in r²SCAN at one k-point, without spin, then relaxed each glass's atoms and volume at 0 K. So fast a quench leaves more disorder than a real glass has, and the composition may really crystallise or unmix.", "cell": "Number 5 of 6. One cell's values scatter about the glass's.", "atoms_in_the_cell": {"Ir": 28, "Ni": 56, "P": 16}, "structure": {"method": "A learned potential's quench, relaxed in r²SCAN by VASP.", "cubic_cell_side_angstrom": 10.647, "positions_angstrom": {"Ir": [[5.88, 9.93, 8.47], [10.1, 8.37, 0.46], [0.67, 2.54, 3.05], [5.53, 1.78, 9.21], [0.72, 10.63, 2.25], [4.33, 8.78, 2.77], [1.54, 1.65, 0.19], [10.37, 10.41, 9.41], [2.73, 8.02, 4.86], [8.99, 3.63, 10.16], [10.33, 6.94, 2.85], [6.66, 2.8, 0.67], [7.22, 9.5, 2.78], [3.56, 0.27, 9.74], [10.38, 5.92, 10.11], [2.12, 7.16, 9.85], [6.94, 3.4, 5.57], [1.31, 1.26, 7.87], [8.35, 9.97, 5.68], [2.92, 4.99, 8.12], [7.91, 1.03, 9.53], [9.25, 0.83, 3.67], [4.93, 1.97, 2.94], [2.12, 9.45, 8.27], [7.65, 9.17, 10.43], [5.13, 6.49, 0.01], [6.64, 5.95, 4.75], [5.62, 0.13, 0.84]], "Ni": [[5.74, 8.3, 4.68], [0.78, 3.63, 9.04], [8.98, 5.8, 6.09], [4.25, 6.23, 3.87], [2.98, 3.87, 3.74], [7.01, 5.05, 9.41], [9.0, 2.56, 1.85], [2.15, 10.39, 5.93], [2.31, 7.29, 7.21], [10.16, 3.39, 6.58], [4.82, 4.1, 9.88], [6.69, 1.22, 6.98], [7.1, 4.17, 2.9], [0.47, 7.24, 5.56], [1.92, 6.1, 3.43], [6.22, 6.77, 2.39], [8.69, 6.72, 8.34], [1.79, 8.33, 2.15], [0.11, 5.08, 4.62], [2.74, 2.96, 6.54], [8.41, 9.32, 8.14], [7.17, 7.78, 6.52], [0.14, 7.95, 8.5], [6.54, 7.53, 8.81], [4.76, 2.21, 5.45], [8.95, 0.14, 1.14], [6.74, 0.95, 4.46], [3.95, 0.88, 7.33], [4.19, 7.98, 8.7], [3.87, 8.74, 0.3], [0.48, 4.06, 1.02], [4.68, 4.54, 1.83], [0.35, 1.33, 5.54], [4.54, 10.58, 4.68], [6.69, 5.4, 7.14], [3.08, 2.67, 8.96], [4.11, 9.14, 6.64], [9.01, 5.09, 1.65], [7.78, 3.18, 7.94], [2.7, 1.46, 4.29], [3.36, 6.65, 1.63], [0.15, 9.4, 4.44], [9.42, 1.18, 7.51], [2.67, 4.74, 0.1], [2.24, 5.4, 5.72], [8.09, 6.76, 0.15], [8.42, 7.8, 4.34], [1.66, 9.65, 0.12], [9.14, 3.39, 4.17], [4.47, 4.65, 5.8], [4.65, 6.86, 6.45], [0.53, 5.65, 7.55], [0.03, 9.76, 6.9], [5.17, 3.43, 7.58], [4.02, 2.3, 0.62], [3.23, 0.22, 1.79]], "P": [[5.2, 4.06, 3.94], [9.36, 4.67, 8.15], [2.39, 10.0, 3.73], [7.15, 1.2, 2.33], [5.94, 8.44, 1.04], [8.72, 5.54, 3.82], [9.52, 9.08, 2.63], [6.1, 9.87, 6.17], [1.25, 6.18, 1.24], [2.46, 3.26, 1.71], [8.6, 1.85, 5.68], [9.39, 7.99, 6.59], [1.22, 3.33, 5.11], [9.95, 1.68, 10.63], [5.02, 5.83, 8.4], [6.82, 5.1, 0.94]]}}, "density": {"method": "The volume that VASP's r²SCAN gave after the learned potential's quench.", "known_error": "Against 31 measured amorphous metals it was 3% high on average, and its root-mean-square error in a change was 9%.", "g_per_cm3": 12.6}, "resistivity": {"method": "Calculated by the Kubo–Greenwood formula, in r²SCAN without spin, by our plane-wave PAW DFT code, at 500 eV on a shifted 3×3×3 mesh. The formula's delta function is broadened to a half-width of 0.1 eV at 1/e of its height. The conductivity is averaged over the axes. The structure is VASP's relaxed one, with no thermal motion, so the temperature enters only by the Fermi function. Spin–orbit coupling, localisation beyond the cell, and a real sample's impurities, voids and surfaces are left out.", "known_error": "It narrowly missed our bar on 93 measured amorphous metals with under 40% of Mn, Fe and Co. It was about 10% low on average, and the root-mean-square error of the logarithm was 26% (32% among films), against 53% for one constant. By a split made afterwards, the 71 that are based on transition metals give 21% against 28%, with 83% of clearly different pairs in the right order, where our bar is 85%. All ten that measure over 300 µΩ cm came out at 0.4 to 0.7 of that. Only one of the 93 held nitrogen, and none was a boride or phosphide of an early transition metal.", "at_300_k_microohm_cm": 120.0, "at_other_broadenings_microohm_cm": {"0.05 eV": 124.0, "0.2 eV": 117.0, "0.4 eV": 116.0}, "notes_on_the_results": {"cautions": ["Among the checked alloys that were calculated at 100 to 200 µΩ cm, one constant did as well as this method (22%), so a small difference from another such alloy may not be real."]}}, "density_of_states": {"method": "Our sums over the same levels, in r²SCAN without spin, by our plane-wave PAW DFT code, each broadened by exp(−x²/s²) with s = 0.15 eV, and counting both spins.", "known_error": "It wasn't checked against measurements. A measured Sommerfeld coefficient is larger than the bare one, by the electrons' coupling to vibrations and spins.", "at_the_fermi_level_per_ev_and_atom": 1.1}, "run_times": ["r²SCAN ground state and Kubo–Greenwood sums in our DFT code (100 atoms): 220 s on 16 vCPUs (AMD EPYC)."]}